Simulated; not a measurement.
{"formula": "Zn3(BO3)(PO4)", "space_group": "Cm", "property": "barrier to an ion's migration", "of": {"ion": "Zn", "charge": 2, "mechanism": "vacancy", "path": "the easiest that leads in all three directions"}, "method": {"name": "r²SCAN in a supercell, on paths from nudged elastic bands in the learned potential PET-MAD", "program": "The DFT code, with UPET 0.3.1 and ASE 3.30 for the paths", "known_error": "For doubly charged ions in crystals without moments we have compared only four barriers with measurements, which plain r²SCAN missed by 0.1 to 0.3 eV, three of them too low."}, "notes": ["The barrier is the least energy, above the lowest form of one isolated vacancy, at which the hops that were found join into one network in three directions. The energy to make the vacancy, its binding to other defects, and zero-point motion are left out.", "The supercell has 48 atoms and repeats every 8.0 Å, with the crystal's lattice held. The vacancy is made by removing Zn²⁺, against a uniform background charge, so no polaron goes with it.", "The potential's own figures come from structures that the learned potential PET-MAD relaxed and DFT didn't. The potential was trained on r²SCAN, and has no notion of charge.", "An element's sites are numbered in the order in which the structure lists them.", "The search follows a limited number of forms and hops, and can miss a lower path.", "Fixed settings of the search for hops, unless a run says otherwise: BFGS relaxes the defect's forms to 0.015 eV/Å or for 150 steps, whichever comes first. Each hop is first relaxed halfway along, in up to 5 of the roomiest ways past the atoms in between. Only hops that may bear on a barrier, and a few more, get a band, by one of those ways. Another way gets one only if its middle lies below that band's top, so a lower way can be missed. A band starts with 5 to 9 images between its ends, and has springs of 1 eV/Å² and the improved tangent. FIRE moves it to 0.3 eV/Å or for 25 steps, and then, with its top image climbing and looser limits for the others, to 0.04 eV/Å or for 80 steps. A band that passes a resting place is split there. A top image that hasn't settled is then moved on its own, by BFGS. A hop is given up if its ends relax to other places, if over 0.12 eV/Å is left on its top image, or if an atom jumps over 2.2 Å between images. In a larger cell BFGS relaxes each form and saddle to 0.01 eV/Å or for 110 steps, with a saddle kept from moving along its unstable mode, or along its band if none is found. It counts as lost there if its fastest atom's distance to one of its 4 nearest neighbours changes by over 0.3 Å. Any band still running 120 minutes into the search is stopped, and so is any relaxation at 180 minutes.", "Fixed settings of the denser bands in PET-MAD: up to 12 hops that still have no saddle, and may decide the easiest path or the barrier that was asked for, get such bands from two starts, and keep the lower. Those have 7 to 35 images between their ends, whatever number the run has set, and springs of 5 eV/Å². FIRE moves them whole for up to 250 steps, and only then do their top images climb, by BFGS. They are given up 220 minutes into the search, and in this potential the search's other two limits on time are 180 minutes longer than usual.", "Fixed settings of DFT's correction of a hop: it takes up to 10 quasi-Newton steps, which start from the potential's force constants and move no atom over 0.2 Å. They end once the next is predicted to change the energy by under 0.02 eV, or 0.06 after the last that is allowed, and that change is added. A saddle whose first forces reach 0.15 eV/Å (rms) is also tested by a step off it, if any step is left.", "The remaining notes are on the crystal's structure and ground state.", "The gap in r²SCAN is typically 20 to 30% too narrow, by our tests."], "caution": "Some of these results are doubtful; see the notes after them.", "values": {"barrier_in_all_three_directions_eV": 1.15, "hops_calculated_in_DFT": [{"between": "Zn1 and Zn3", "length_Å": 3.44, "saddle_above_the_lowest_form_eV": 0.78}, {"between": "Zn1 and Zn3", "length_Å": 3.17, "direction": "along ⟨212⟩", "saddle_above_the_lowest_form_eV": 0.79}, {"between": "Zn2 and Zn3", "length_Å": 3.09, "saddle_above_the_lowest_form_eV": 0.85}, {"between": "Zn1 and Zn3", "length_Å": 3.42, "saddle_above_the_lowest_form_eV": 1.15}, {"between": "Zn1 and Zn2", "length_Å": 3.24, "saddle_above_the_lowest_form_eV": 1.16}, {"between": "Zn2 and Zn3", "length_Å": 3.28, "saddle_above_the_lowest_form_eV": 1.34}], "neighbours_of_the_moving_ion": {"at_the_limiting_saddle": "3 O at 1.86 to 1.98 Å and 2 B at 2.66 to 3.07 Å", "nearest_other_atom_there": "O at 2.71 Å", "nearest_O_there_had_they_not_moved": "1.76 to 2.07 Å", "nearest_O_when_it_is_on_its_lattice_site": "5 at 1.98 to 2.13 Å"}, "by_the_learned_potential_alone": {"barrier_in_all_three_directions_without_size_correction_eV": 0.98, "energies_along_the_limiting_hop_without_size_correction_eV": [0.0, 0.15, 0.56, 0.71, 0.87, 0.98, 0.86, 0.56, 0.37], "limiting_hop_bows_by_Å": 0.7}}, "structure": {"cell": {"a": 9.727, "b": 12.738, "c": 4.891, "beta": 119.86}, "sites": [["Zn", "4b", 0, 0.1089, 0], ["Zn", "4b", 0.02, 0.363, 0.9976], ["Zn", "4b", 0.1911, 0.2493, 0.6926], ["B", "4b", 0.3603, 0.287, 0.3623], ["P", "2a", 0.1953, 0, 0.6937], ["P", "2a", 0.6498, 0, 0.6013], ["O", "2a", 0.0482, 0, 0.3604], ["O", "2a", 0.1471, 0, 0.95], ["O", "2a", 0.5678, 0, 0.2373], ["O", "2a", 0.8303, 0, 0.7387], ["O", "4b", 0.0996, 0.4003, 0.7034], ["O", "4b", 0.2087, 0.2825, 0.3156], ["O", "4b", 0.2918, 0.1005, 0.7286], ["O", "4b", 0.3864, 0.2798, 0.1091], ["O", "4b", 0.4886, 0.294, 0.6638]], "relaxed_in": "r²SCAN", "starting_structure": "a measured one from the Crystallography Open Database"}, "ground_state": {"method": "r²SCAN", "program": "dft", "energy_above_hull_meV_per_atom": 5, "magnetic_order": "none"}, "notes_on_the_results": {"notes": ["As the potential relaxes it in this supercell, without DFT, the vacancy is lowest at Zn1. It is 0.34 eV higher at Zn2 and 0.37 eV higher at Zn3.", "The path also needs 1 other kind of hop, with a lower saddle, which this calculation left to the potential.", "The barrier isn't corrected for the strain between the defect and its periodic copies, which is often worth 0.1 eV. The potential's correction, from a cell of 288 atoms (16.0 Å), wasn't applied, since not every form and saddle could be followed into that cell. With the larger cell's energies, the potential's own barrier would go from 0.98 to 0.90 eV. No elastic band was run there, and its forms and saddles were only relaxed again, so one of them may have turned into another. By a sum over point charges, the charge's interaction with its copies makes the barrier too high by about 0.7 eV divided by the static permittivity, which wasn't calculated.", "On the potential's vacancy and saddle, r²SCAN found forces of 0.24 eV/Å (rms). Relaxing them in r²SCAN moved atoms by up to 0.20 Å. That took 1 step for the vacancy and 2 steps for the saddle.", "Of 10 candidate hops, the potential has a finished band for 8. With no correction for the cell's size, it has the limiting hop's top at 0.98 eV. The lowest hops that this calculation left to the potential are one from Zn1 to Zn1, of 2.78 Å along b, with its top at 0.29 eV; one from Zn2 to Zn2, of 3.49 Å along b, at 0.67 eV. Those with no finished band include one from Zn2 to Zn3, of 3.12 Å, whose roughly relaxed middle lies at 1.51 eV.", "The easiest path, which crosses the crystal in the (2 0 −1) plane, takes 0.79 eV, by a calculation that rests partly on structures which only the potential relaxed.", "In the supercell the potential has 0.68 eV for the saddle that limits its own easiest path, and on the same structures, with no atom moved, a second potential, PET-OMat, has 0.67 eV."]}, "run_times": {"this_property": ["The learned potential PET-MAD, relaxations and nudged elastic bands for a vacancy's hops, then single points of the smaller cell in PET-OMat (47 atoms, at least 8 paths, minima and saddles relaxed again with 287 atoms): 8.0 min on 16 vCPUs (AMD EPYC).", "The learned potential PET-MAD, finite-difference Hessian to precondition DFT's steps, 7 runs (47 atoms): 29 to 37 s each on 4 vCPUs, summing to 3.6 min.", "r²SCAN single point, 25 runs (47 atoms, 1 k-point, charged cell): 7 to 13 s each on 4 vCPUs (AMD EPYC), summing to 4.0 min.", "Together these used 2.6 vCPU-hours."]}}